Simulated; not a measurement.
{"formula": "Na2B4O7", "space_group": "P-1", "property": "a calculation that gave no result", "of": "the cohesive energy", "method": {"name": "diffusion Monte Carlo on cohesion, starting from the crystal as relaxed in r²SCAN", "program": "Quantum ESPRESSO 7.5; QMCPACK 4.4.0", "in_general": "Fixed-node diffusion Monte Carlo on LDA's orbitals with ccECP pseudopotentials, extrapolated from two supercells and two time steps, without vibrations or spin–orbit coupling. In our tests this set-up missed twelve simple crystals' measurements without zero-point energy (Goldzak et al., 2022) by 0.05 eV per atom on average and 0.12 at most. r²SCAN's average was 0.06. This set-up missed some compounds of Ti or later groups' metals by up to 0.8. Quantum ESPRESSO gives the crystal's orbitals and size corrections, and QMCPACK its energy. The free atoms are QMCPACK's on PySCF's orbitals, or PySCF's alone for H, Li, Be, Na and Mg. Our own scripts extrapolate the energies."}, "notes": ["Its times may leave out other runs that it had begun."], "structure": {"cell": {"a": 6.517, "b": 8.614, "c": 10.451, "alpha": 93.11, "beta": 94.79, "gamma": 90.56}, "sites": [["Na", "2i", 0.0294, 0.0397, 0.2694], ["Na", "2i", 0.0557, 0.5807, 0.6434], ["Na", "2i", 0.3261, 0.1598, 0.4818], ["Na", "2i", 0.3912, 0.372, 0.8867], ["B", "2i", 0.1108, 0.3213, 0.0777], ["B", "2i", 0.1539, 0.7408, 0.0912], ["B", "2i", 0.1708, 0.7785, 0.4753], ["B", "2i", 0.2488, 0.7403, 0.8679], ["B", "2i", 0.3435, 0.5555, 0.3681], ["B", "2i", 0.3815, 0.8145, 0.2995], ["B", "2i", 0.4304, 0.3228, 0.2304], ["B", "2i", 0.4483, 0.9481, 0.7804], ["O", "2i", 0.0244, 0.8204, 0.5475], ["O", "2i", 0.025, 0.7082, 0.8352], ["O", "2i", 0.0506, 0.3031, 0.9465], ["O", "2i", 0.1895, 0.8047, 0.2125], ["O", "2i", 0.1944, 0.6133, 0.4453], ["O", "2i", 0.2829, 0.9037, 0.8416], ["O", "2i", 0.3007, 0.7206, 0.0073], ["O", "2i", 0.3079, 0.3661, 0.1111], ["O", "2i", 0.3143, 0.8754, 0.4247], ["O", "2i", 0.351, 0.3995, 0.3469], ["O", "2i", 0.3583, 0.6364, 0.7854], ["O", "2i", 0.4004, 0.154, 0.25], ["O", "2i", 0.4524, 0.098, 0.7441], ["O", "2i", 0.4653, 0.6567, 0.3126]], "relaxed_in": "r²SCAN", "starting_structure": "a measured one from the Crystallography Open Database"}, "notes_on_the_results": {"notes": ["The calculation failed on Na₂B₄O₇ in P-1. In one of its supercells the walk, or the fit of its trial wavefunction, was unstable."]}, "run_times": {"this_calculation": ["Quantum ESPRESSO, LDA ground states without and with the KZK finite-size correction (52 atoms, 32 k-points, 420 Ry cutoff): 41 min on 32 vCPUs (AMD EPYC)."]}}